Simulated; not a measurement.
{"fragment": "Al(CH2CHCH2)I2", "formula": "AlC3H5I2", "face": "NiAl(110)", "about": "Part of a network of reactions for the thermal atomic layer deposition of NiAl on itself. The slab was cut from the crystal at rev-vdW-DF2's lattice (a = 2.881 Å), and is 6.2 Å thick, with its lowest 50% of atoms held and Al and Ni outermost. In rev-vdW-DF2 it had the lowest surface energy of 8 endings of 5 low-index faces that aren't polar, each in its smallest cell, at chemical potentials midway between those of the film's equilibria with its two neighbouring solids. In rev-vdW-DF2's tests of this slab with Cl, CO and an adatom, a finer k-mesh than the energies' moved an energy of adsorption by up to 0.02 eV (1.2%), a wider cell (where the site was the same) by 0.01 eV (1.1%), and more held layers by 0.04 eV (2.9%), where the percentages are of those energies' mean size.", "method": "Plane-wave PAW DFT. rev-vdW-DF2 made the structures and vibrations, from starts that learned potentials proposed, and r²SCAN+rVV10, optB88-vdW and RPBE are single points on those structures. optB88-vdW is close kin to rev-vdW-DF2, so their agreement shows little, and RPBE has no dispersion, so it binds large fragments too weakly. A star marks what is adsorbed. Each fragment is alone in its cell on a clean face, where a film that grows is crowded and rough. Energies are electronic, with no zero-point energy unless they say so. The slab is Al32Ni32, with its lowest 32 atoms held, in a cell of 0.94 nm² by 25 Å, with a dipole correction. Its k-mesh is 2×2 shifted for structures and 3×3 for energies, which are extrapolated from a Gaussian smearing of 0.2 eV. Each energy had a search for lower electronic states. rev-vdW-DF2's also tested for a magnet, and the other methods have spin only where it found one. Free molecules and solids were relaxed in rev-vdW-DF2 too, in cells and meshes of their own, and each method has one cutoff for them and the slab. Atoms count as bonded within 1.22 times the sum of their covalent radii plus 0.1 Å, and hollows of different stacking aren't told apart. Wavenumbers are with the slab held still, so by the reduced mass the stretch of a bond to one of its atoms is too low, by up to about half where that atom is much the lighter.", "search": "The learned potential PET-MAD relaxed 112 starts, which were made by docking it at random sites. It then tried 96 changes to the lowest. Another learned potential relaxed 144 more starts. DFT relaxed 6 of the proposed structures.", "known_errors": ["Against 9 binding energies of H, O and small molecules on Ru, Rh and Ir, derived from measurements, the mean absolute error was 0.33 eV (29% of the mean size) in rev-vdW-DF2, 0.49 (43%) in r²SCAN+rVV10, 0.33 (29%) in optB88-vdW and 0.29 (25%) in RPBE. In rev-vdW-DF2, all of them were too strong. RPBE's error is mostly that of NH₃ and two alkanes, which it binds too weakly or not at all. In rev-vdW-DF2, 7 differences between them of over 0.2 eV (0.61 on average) were 25% off, and 100% had the right sign. So rev-vdW-DF2 missed our pass mark (0.2 eV and 25%, with differences under 50% off and 85% right in sign). Trends between faces are barely tested. No measured case had a halogen, a precursor or a large ligand, or was on Mo or a compound.", "In all 26 whole reactions that were checked against tabulated enthalpies (of metal halides, carbonyls and RuO₄), all four methods put the way from the gaseous precursor to the film too far uphill, by a mean 1.6 to 1.9 eV a molecule (47% to 57% of the mean size). Their spread doesn't show this error, and how it's shared among the steps is unknown.", "A random 75 early fragments were searched again, about three times as hard and from another seed. In rev-vdW-DF2 that found a state over 0.1 eV lower (3% of a mean formation energy) in 6 of them, by at most 0.8 eV. The larger ones among them had had about 50 to 65 starts on PET-MAD, where later ones have 112."], "first_starts_that_became_something_else_on_PET-MAD": {"Al(CH2CHCH2)I* + I*": 42, "Al(CH2CHCH2)* + 2 I*": 34}, "adsorption_energy_eV": {"reaction": "Al(CH2CHCH2)I2(g) → Al(CH2CHCH2)I2*", "rev-vdW-DF2": -2.32, "r²SCAN+rVV10": -2.59, "optB88-vdW": -2.27, "RPBE": -0.79, "range": "1.80 eV, 90% of their mean size (0.32 eV without RPBE)", "signs": "agree"}, "formation_energy_eV": {"reaction": "Al(solid) + 3 CH4(g) + 2 HI(g) → Al(CH2CHCH2)I2* + 4.5 H2(g)", "rev-vdW-DF2": -0.85, "r²SCAN+rVV10": -0.85, "optB88-vdW": -1.07, "RPBE": 1.02, "range": "2.09 eV, 221% of their mean size (0.22 eV without RPBE)", "signs": "differ, but only by RPBE's"}, "desorption": {"about": "Whole, by detailed balance with an ideal gas, assuming that every collision sticks with no barrier, on 15 sites a nm². It may react sooner. The adsorbate's atoms vibrate harmonically on a rigid slab, with imaginary modes and those under 50 cm⁻¹ raised to that, which understates the entropy of what is loosely bound.", "°C": [200, 300, 400], "rev-vdW-DF2_zero_point_change_on_adsorbing_eV": 0.01, "free_energy_of_adsorption_at_10_Pa_eV": {"rev-vdW-DF2": [-0.87, -0.59, -0.3], "r²SCAN+rVV10": [-1.15, -0.86, -0.58], "optB88-vdW": [-0.83, -0.54, -0.25], "RPBE": [0.65, 0.93, 1.22]}, "log10_rate_constant_per_s": {"rev-vdW-DF2": [-5.7, -1.5, 1.3], "r²SCAN+rVV10": [-8.6, -4.0, -0.7], "optB88-vdW": [-5.2, -1.1, 1.7], "RPBE": [10.5, 11.8, 12.7], "range": [19.1, 15.8, 13.4], "range_without_RPBE": [3.4, 2.9, 2.4]}}, "in_rev-vdW-DF2": {"bonded": "Al to 2 Al and 2 Ni; I to 1 Al; I to 2 Al and 2 Ni", "bonds_to_the_slab_Å": {"Al1–Ni(s)": [2.33, 2.59], "Al1–Al(s)": [2.87, 2.95], "I10–Al(s)": [3.14], "I11–Ni(s)": [2.72, 2.73], "I11–Al(s)": [2.96, 3.16]}, "own_bonds_Å": {"C2–C5": 1.36, "Al1–C7": 2.03, "C5–C7": 1.47, "Al1–I10": 2.65}, "bader_charge_e": -0.02, "bader_charges_e": {"Al1": 1.75, "C2": -0.18, "C5": -0.03, "C7": -0.6, "I10": -0.68, "I11": -0.42}, "work_function_eV": {"clean": 4.89, "with_it": 4.47}, "d_band_centre_of_the_bonded_atoms_when_clean_eV": -1.53, "largest_move_of_a_slab_atom_Å": 0.21, "wavenumbers_cm-1": "23 30 34 55 59 64 75 86 103 142 162 200 278 297 399 540 674 711 839 925 963 990 1012 1178 1275 1369 1414 1558 2947 3006 3024 3028 3121", "poses_and_their_eV_above_it_on_the_structures_mesh": [["Al to 2 Al and 2 Ni; I to 1 Al; I to 2 Al and 2 Ni", 0.0], ["Al to 2 Al and 2 Ni; I to 2 Al and 2 Ni; I to 1 Al", 0.0], ["Al to 2 Al and 2 Ni; C to 1 Ni (×2); I to 1 Al and 2 Ni", 0.22], ["Al to 2 Al and 1 Ni; C to 1 Ni (×2); I to 1 Al; I to 1 Ni", 0.28]], "structure_Å": "Al1 0.00 0.00 1.91; C2 0.95 -3.54 2.79; H3 0.47 -4.53 2.78; H4 2.02 -3.52 2.60; C5 0.29 -2.45 3.27; H6 -0.77 -2.56 3.52; C7 0.85 -1.10 3.39; H8 0.53 -0.59 4.31; H9 1.95 -1.08 3.30; I10 -1.88 1.45 3.10; I11 2.05 2.62 2.16; Al(s) -1.47 1.55 -0.01; Al(s) 1.99 -0.90 -0.08; Ni(s) 1.02 1.39 -0.03; Ni(s) -0.56 -0.85 -0.18; Al(s) 0.22 3.89 -0.07; Al(s) 3.65 1.46 -0.05; Ni(s) 2.78 3.89 -0.14"}, "doubts": ["Some of these results are doubtful; see the notes after them."], "notes_on_the_results": {"doubts": ["It is 0.22 eV higher in rev-vdW-DF2 in the lowest pose found with no bond past the usual limit.", "In DFT 1 of its 6 starts didn't stay whole, and the lowest of those became Al(CH2CHCH2)I* + I*, so this minimum may be a high and short-lived one, whose energy is no guide to how strongly the face binds it."]}, "run_times": ["a search for a fragment's poses with the learned potential PET-MAD (75 atoms): 945 s on 16 vCPUs (AMD EPYC).", "relaxations with a learned potential, and not DFT (75 atoms): 36 s on one shared H100.", "rev-vdW-DF2 relaxation of a slab, 7 runs (64 to 75 atoms): 23 to 233 s each on 16 vCPUs (AMD EPYC, Intel Xeon).", "rev-vdW-DF2 single point on a slab, with a search for lower electronic states, 3 runs (64 to 75 atoms): 12 to 332 s each on 16 vCPUs (AMD EPYC, Intel Xeon).", "r²SCAN+rVV10 single point on a slab, with a search for lower electronic states, 2 runs (64 to 75 atoms): 68 to 239 s each on 16 vCPUs (AMD EPYC).", "optB88-vdW single point on a slab, with a search for lower electronic states, 2 runs (64 to 75 atoms): 25 to 30 s each on 16 vCPUs (AMD EPYC).", "RPBE single point on a slab, with a search for lower electronic states, 2 runs (64 to 75 atoms): 17 to 85 s each on 16 vCPUs (AMD EPYC, Intel Xeon).", "rev-vdW-DF2 force constants of an adsorbate by finite differences in the DFT code, 2 runs (75 atoms): 383 to 681 s each on 16 vCPUs (AMD EPYC, Intel Xeon)."]}